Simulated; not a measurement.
{"formula": "La3Rh", "space_group": "Pnma", "property": "magnetic ground state among collinear orders", "method": {"name": "r²SCAN", "program": "dft", "known_error": "On metals with no moment on V to Ni or in an f shell in our tests, it told rightly whether a magnet has a net moment or is an antiferromagnet in 4 of 7, gave moments to 7 of 18 that have no magnetic order, and made weak magnets' moments several times too large. Its competing phases and elements may have used any of our builds. Put on one zero, their energies agreed within 0.13 meV per atom in nine of ten, but about one magnetic run in fifty ended in another state."}, "notes": ["The moments are spins alone, and a site's is that within a sphere whose radius is about 0.4 of its atom's shortest bond.", "A label such as La1 counts that element's sites, in the structure's order.", "The polarisation is averaged over about 0.1 eV."], "caution": "Some of these results are doubtful; see the notes after them.", "structure": {"cell": {"a": 7.35, "b": 10.294, "c": 6.702}, "sites": [["La", "4c", 0.0493, 0.25, 0.1445], ["La", "8d", 0.1598, 0.0686, 0.6716], ["Rh", "4c", 0.3718, 0.25, 0.9301]], "relaxed_in": "r²SCAN", "starting_structure": "a calculated one from the Alexandria database"}, "values": {"magnetic_order": "ferromagnetic", "kind_of_order_is_decided_in_this_method": true, "net_moment_μB_per_formula_unit": 0.61, "magnetisation_T": 0.056, "site_moments_μB": {"La1": 0.07, "La2": 0.05}, "spin_polarisation_at_fermi_level_percent": 6, "list_of_orders": [{"order": "parallel spins", "energy_meV_per_magnetic_atom": 0}, {"order": "no moments", "energy_meV_per_magnetic_atom": 9.6}]}, "ground_state": {"method": "r²SCAN", "program": "dft", "energy_above_hull_meV_per_atom": 2}, "notes_on_the_results": {"notes": ["By their coarse meshes of k-points, the list's energies can be several meV off.", "DFT often gives a metal weak moments that the real one lacks, so this one's may not be real.", "This is the lowest state found from nine collinear starts. The list's distances and energies, per La, are from rougher runs with fewer k-points, on the structure relaxed from parallel spins. With the two compared states relaxed and with the full k-points, the best other state lies 7.8 meV per La higher. Most of the moment lies outside the spheres of the atoms that count as magnetic, so these energies aren't couplings between those atoms' spins."]}}